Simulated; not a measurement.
{"formula": "Bi6MgO8(SO4)2", "space_group": "C2", "property": "band gap under pressure", "method": {"name": "r²SCAN, from cells of slightly less and more volume with the shape and atoms relaxed, at 0 K", "program": "dft", "known_error": "In our tests of r²SCAN on nine mostly stiff crystals without moments, the gap's dE/d ln V was on average 1.0 eV from the measured one and its dE/dP 7 meV per GPa, though a soft crystal's error per GPa can be many times that."}, "notes": ["The slopes leave out spin–orbit coupling, which can change them.", "The remaining notes are on the crystal's structure and ground state.", "With spin–orbit coupling a gap in r²SCAN is usually too narrow, so it needn't be nearer the real one than the gap without."], "caution": "Some of these results are doubtful; see the notes after them.", "values": {"gap_slope_with_pressure_meV_per_GPa": -18.8, "gap_slope_with_log_volume_eV": 0.9, "least_direct_gap_slope_with_log_volume_eV": 0.59, "hydrostatic_bulk_modulus_GPa": 47.9}, "structure": {"cell": {"a": 15.557, "b": 5.543, "c": 11.347, "beta": 131.85}, "sites": [["Bi", "4c", 0.0221, 0, 0.6947], ["Bi", "4c", 0.1535, 0.5054, 0.6457], ["Bi", "4c", 0.1608, 0.5787, 0.9906], ["Mg", "2a", 0, 0.9898, 0], ["S", "4c", 0.142, 0.4674, 0.2733], ["O", "2b", 0, 0.2774, 0.5], ["O", "2b", 0, 0.7558, 0.5], ["O", "4c", 0.0696, 0.4965, 0.3145], ["O", "4c", 0.093, 0.9313, 0.9436], ["O", "4c", 0.1061, 0.2437, 0.1776], ["O", "4c", 0.1192, 0.6775, 0.1723], ["O", "4c", 0.1622, 0.7286, 0.8111], ["O", "4c", 0.1729, 0.2339, 0.8141], ["O", "4c", 0.2348, 0.9551, 0.5871]], "relaxed_in": "r²SCAN", "starting_structure": "a guess, made by putting other elements into another crystal's structure, and relaxing or resizing it with learned potentials"}, "ground_state": {"method": "r²SCAN", "program": "dft", "energy_above_hull_meV_per_atom": 0, "band_gap_eV": 3.57, "band_gap_with_spin_orbit_eV": 3.24, "magnetic_order": "none"}, "notes_on_the_results": {"notes": ["With 2% less and more volume (steps of 0.02 in ln V), and the shape and atoms relaxed, the pressure changes by +1.03 and −0.89 GPa, which is a bulk modulus of 47.9 GPa. Each 1% of volume changes a by 0.50%, b by 0.30% and c by 0.36%, and the angles too.", "The r²SCAN gap changes by −19 meV when squeezed and by +17 meV when stretched, so dE/d ln V is 0.90 eV and dE/dP is −18.8 meV per GPa.", "The least direct gap changes by −12 meV when squeezed and by +12 meV when stretched, so its dE/d ln V is 0.59 eV and its dE/dP is −12.4 meV per GPa.", "A slope of under 1 eV in the volume is within the method's error, so even its sign is unsure.", "The remaining notes are on the crystal's structure and ground state.", "Without spin–orbit coupling, a wide gap in r²SCAN of an oxide of Bi is typically within about 10% of the measured edge of absorption."]}, "run_times": {"this_property": ["r²SCAN relaxation in a fixed cell, 9 runs (25 atoms, 120 k-points): from 39 s (3 steps) to 81 s (8 steps) on 16 vCPUs, summing to 8.9 min.", "r²SCAN single point with band energies, 3 runs (25 atoms, 24 k-points): from 9 s (bands at 28 k-points) to 17 s (bands at 52 k-points) on 16 vCPUs (AMD EPYC), summing to 40 s.", "Together these used 2.6 vCPU-hours."]}}